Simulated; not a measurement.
{"formula": "Ag2ZnGa8", "space_group": "C2/m", "property": "electric field gradients and quadrupole couplings", "method": {"name": "r²SCAN", "program": "dft", "known_error": "In our tests on 74 crystals, 83 quadrupole couplings of various elements lay typically 10% from the measured ones, and within 25% four times in five, though small ones can be far off."}, "notes": ["The gradients are for atoms at rest. Vzz is the tensor's principal value of largest size. A coupling is the size of eQVzz/h, for the isotope's tabulated quadrupole moment Q (Stone, IAEA, INDC(NDS)-0833, 2021). A site's number counts its element's sites in the structure's order."], "caution": "Some of these results are doubtful; see the notes after them.", "structure": {"cell": {"a": 11.023, "b": 8.207, "c": 4.658, "beta": 101.6}, "sites": [["Ag", "4i", 0.1297, 0, 0.5613], ["Zn", "2a", 0, 0, 0], ["Ga", "4i", 0.2501, 0, 0.1243], ["Ga", "4i", 0.3751, 0, 0.686], ["Ga", "8j", 0.0646, 0.2885, 0.7833]], "relaxed_in": "r²SCAN", "starting_structure": "a calculated one from the Alexandria database"}, "values": {"sites": {"Ag": {"Vzz_1e21_V_per_m2": 5.62, "asymmetry": 0.65}, "Zn": {"Vzz_1e21_V_per_m2": -1.69, "asymmetry": 0.52, "isotope": "67Zn", "quadrupole_coupling_size_MHz": 4.98, "highest_NQR_line_MHz": 1.42}, "Ga1": {"Vzz_1e21_V_per_m2": 5.63, "asymmetry": 0.71, "Vzz_axis": "along b", "isotope": "69Ga", "quadrupole_coupling_size_MHz": 23.3, "highest_NQR_line_MHz": 12.6}, "Ga2": {"Vzz_1e21_V_per_m2": -5.62, "asymmetry": 0.03, "Vzz_axis": "towards a neighbouring Ag", "isotope": "69Ga", "quadrupole_coupling_size_MHz": 23.2, "highest_NQR_line_MHz": 11.6}, "Ga3": {"Vzz_1e21_V_per_m2": -2.13, "asymmetry": 0.44, "Vzz_axis": "at 40° to its shortest bond (to Ga)", "isotope": "69Ga", "quadrupole_coupling_size_MHz": 8.82, "highest_NQR_line_MHz": 4.55}}}, "ground_state": {"method": "r²SCAN", "program": "dft", "energy_above_hull_meV_per_atom": 102, "magnetic_order": "none"}, "notes_on_the_results": {"notes": ["At Ga3, a coarser mesh of k-points changes the gradient by 5%.", "By Löwdin's projections, Ga1's p orbital along the axis of Vzz holds 0.62 electrons, and the two across it 0.82 each on average; Ga2's p orbital along the axis of Vzz holds 0.71 electrons, and the two across it 0.56 each on average; Ga3's p orbital along the axis of Vzz holds 0.72 electrons, and the two across it 0.70 each on average. These counts move charge from anions to cations, so they compare only between sites with like neighbours, and to about 0.03 electron. In our tests such counts followed large changes of a gradient, but not always those of about 10%.", "At Ag and Zn, a coarser mesh of k-points may change the gradient by up to a quarter, or by 0.04 × 10²¹ V/m² where it is small."]}, "run_times": {"this_property": ["r²SCAN single point with electric field gradients, 2 runs (11 atoms): 9 s (432 k-points) and 25 s (1,000 k-points) on 16 vCPUs (AMD EPYC).", "r²SCAN single point (11 atoms, 432 k-points): 15 s on 16 vCPUs (AMD EPYC).", "Together these used 13 vCPU-minutes."]}}